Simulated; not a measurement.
{"formula": "KEuI3", "space_group": "Cmcm", "property": "magnetic ground state among collinear orders", "method": {"name": "r²SCAN+rVV10", "program": "dft", "known_error": "On compounds whose moments are Eu's in our tests, it told rightly whether a magnet has a net moment or is an antiferromagnet in 40 of 65, gave a net moment to 25 of the 51 antiferromagnets, and gave moments to all 6 that have no magnetic order. Its competing phases and elements may have used any of our builds. Put on one zero, their energies agreed within 0.13 meV per atom in nine of ten, but about one magnetic run in fifty ended in another state."}, "notes": ["The moments are spins alone, and a site's is that within a sphere whose radius is about 0.4 of its atom's shortest bond.", "The values with spin–orbit coupling rest on a further run, with no atom moved and the spins started along c. All the others leave it out.", "r²SCAN can make the volume of a compound of divalent Eu 5% too small.", "r²SCAN puts europium's filled 4f states too high, so the real gap may be much wider than r²SCAN's.", "With spin–orbit coupling a gap in r²SCAN+rVV10 is usually too narrow, so it needn't be nearer the real one than the gap without."], "caution": "Some of these results are doubtful; see the notes after them.", "values": {"magnetic_order": "ferromagnetic", "kind_of_order_is_decided_in_this_method": false, "net_moment_μB_per_formula_unit": 7.0, "magnetisation_T": 0.39, "site_moments_μB": {"Eu": 6.93}, "with_spin_orbit": {"sizes_of_spin_moments_μB": {"Eu": 6.91}, "net_spin_moment_μB_per_formula_unit": 6.98}, "without_it_on_the_same_k_points": {"sizes_of_spin_moments_μB": {"Eu": 6.93}, "net_spin_moment_μB_per_formula_unit": 7.0}, "list_of_orders": [{"order": "parallel spins", "energy_meV_per_magnetic_atom": 0}, {"order": "spins opposed in none of the Eu–Eu pairs at 4.65 Å, none at 5.93 Å and all at 7.92 Å", "energy_meV_per_magnetic_atom": 0.0}, {"order": "spins opposed in none of the Eu–Eu pairs at 4.65 Å, half at 5.93 Å and all at 7.92 Å", "energy_meV_per_magnetic_atom": 0.3}, {"order": "spins opposed in none of the Eu–Eu pairs at 4.65 Å, half at 5.93 Å and none at 7.92 Å", "energy_meV_per_magnetic_atom": 0.3}, {"order": "spins opposed in all of the Eu–Eu pairs at 4.65 Å, none at 5.93 Å and half at 7.92 Å", "energy_meV_per_magnetic_atom": 2.9}]}, "structure": {"cell": {"a": 4.646, "b": 15.145, "c": 11.854}, "sites": [["K", "4c", 0, 0.2492, 0.25], ["Eu", "4a", 0, 0, 0], ["I", "4c", 0, 0.9201, 0.25], ["I", "8f", 0, 0.359, 0.5622]], "relaxed_in": "r²SCAN+rVV10", "starting_structure": "a calculated one, made by putting other elements into a structure from the Materials Project or the Crystallography Open Database and relaxing it with the learned potential PET-OMat"}, "ground_state": {"method": "r²SCAN+rVV10", "program": "dft", "energy_above_hull_meV_per_atom": 5}, "notes_on_the_results": {"notes": ["By their coarse meshes of k-points, the list's energies can be several meV off.", "The magnetic order is undecided, since the lowest states are too close to rank with confidence. One of them has opposed spins and no net moment, and the values are for another.", "This is the lowest state found from ten collinear starts. The list's distances and energies, per Eu, are from rougher runs with fewer k-points, on the structure relaxed from parallel spins. With the full k-points, and relaxed only where that promised a gain, the best other state lies 0.1 meV per Eu higher. The gap depends on the order: in r²SCAN+rVV10 and on the same k-points, another state, with opposed spins and no net moment, has a gap that is 0.12 eV wider. In the rougher runs, an opposed order at +2.9 meV per Eu has a gap in r²SCAN+rVV10 that is 0.22 eV wider than parallel spins'. The list leaves out further states, from +0.6 up."]}}